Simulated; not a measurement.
{"formula": "Ba3YIrO6", "space_group": "R-3c", "property": "electronic permittivity and Born charges", "method": {"name": "HSE06 perturbation theory, with the ions held, on the structure from r²SCAN", "program": "dft", "known_error": "In our tests of HSE06 on 19 crystals without moments, the electronic permittivity was typically 2% from the measured one, and at worst 35% too low."}, "notes": ["The indices and the reflectance, at normal incidence, hold well below the gap and above the vibrations, and the polarisability is by Clausius and Mossotti's relation. A single permittivity is a mean over directions, and the single index and the reflectance follow from the mean electronic permittivity. The principal indices are listed lowest first, and the birefringence is their spread.", "Tensors have x along a and y in the plane of a and b, and a Born tensor is that of the atom at its site's listed position, with a row for each direction of the field.", "The structure's stability wasn't tested in HSE06.", "The values leave out spin–orbit coupling.", "The remaining notes are on the crystal's structure and ground state.", "In our tests on compounds of Rh, Ir, Pd, Pt or Au with oxygen or a halogen, the gap in r²SCAN was typically 30 to 50% narrower than HSE06's, which may itself be too wide.", "With spin–orbit coupling a gap in r²SCAN is usually too narrow, so it needn't be nearer the real one than the gap without."], "structure": {"cell": {"a": 10.286, "c": 11.64}, "sites": [["Ba", "18e", 0.3675, 0, 0.25], ["Y", "6a", 0, 0, 0.25], ["Ir", "6b", 0, 0, 0], ["O", "36f", 0.0184, 0.1684, 0.3857]], "relaxed_in": "r²SCAN", "starting_structure": "a guess, made by putting other elements into another crystal's structure, and relaxing or resizing it with learned potentials"}, "values": {"electronic_permittivity": 4.39, "refractive_index": 2.1, "principal_refractive_indices": [2.053, 2.053, 2.18], "birefringence": 0.127, "reflectance_below_the_gap": 0.125, "electronic_polarisability_Å3_per_formula_unit": 22.5, "electronic_permittivity_tensor": [[4.22, 0, 0], [0, 4.22, 0], [0, 0, 4.75]], "born_charges_e": [{"site": "Ba", "mean": 2.89, "tensor": [[2.98, 0, 0], [0, 3.2, 0.43], [0, 0.36, 2.5]]}, {"site": "Y", "mean": 3.55, "tensor": [[2.33, 0, 0], [0, 2.33, 0], [0, 0, 5.99]]}, {"site": "Ir", "mean": 1.13, "tensor": [[0.99, 0.01, 0], [-0.01, 0.99, 0], [0, 0, 1.41]]}, {"site": "O", "mean": -2.23, "tensor": [[-1.82, 0.42, -0.21], [0.36, -2.38, 0.38], [-0.23, 0.42, -2.48]]}]}, "ground_state": {"method": "r²SCAN", "program": "dft", "energy_above_hull_meV_per_atom": 0, "magnetic_order": "none"}, "run_times": {"this_property": ["HSE06 single point (22 atoms, 3×3×3 k-mesh): 21 s on 16 vCPUs (AMD EPYC).", "HSE06 DFPT permittivity and Born charges with their ground state (22 atoms, 3×3×3 k-mesh, further k-points of its own for the field's response): 73 s on 32 vCPUs (AMD EPYC).", "Together these used 45 vCPU-minutes."]}}